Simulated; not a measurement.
{"formula": "BaCa3Pd", "space_group": "Pm-3m", "property": "electric field gradients and quadrupole couplings", "method": {"name": "r²SCAN", "program": "dft", "known_error": "These runs use the DFT code's usual PAW data, as the ground state did."}, "notes": ["The gradients are for atoms at rest. Vzz is the tensor's principal value of largest size. A coupling is the size of eQVzz/h, for the isotope's tabulated quadrupole moment Q (Stone, IAEA, INDC(NDS)-0833, 2021).", "The gradients are those of the magnetic state, whose order, uneven filling of the orbitals or slight distortion can give a site a gradient or an asymmetry that the structure's symmetry forbids. Where it makes a site's atoms differ, the largest is given. An NQR line leaves out the hyperfine field of that order, which would split it.", "The remaining notes are on the crystal's structure and ground state.", "r²SCAN can give a metal moments that are too large, or that the real one lacks, and can choose the wrong order."], "values": {"sites": {"Ba": {"Vzz_1e21_V_per_m2": 0.0}, "Ca": {"Vzz_1e21_V_per_m2": -4.57, "asymmetry": 0.0, "Vzz_axis": "along ⟨100⟩ (towards a neighbouring Pd)", "isotope": "43Ca", "quadrupole_coupling_size_MHz": 4.51, "highest_NQR_line_MHz": 0.967}, "Pd": {"Vzz_1e21_V_per_m2": 0.0}}}, "structure": {"cell": {"a": 5.804}, "sites": [["Ba", "1a", 0, 0, 0], ["Ca", "3c", 0, 0.5, 0.5], ["Pd", "1b", 0.5, 0.5, 0.5]], "relaxed_in": "r²SCAN", "starting_structure": "a calculated one from the Alexandria database"}, "ground_state": {"method": "r²SCAN", "program": "dft", "energy_above_hull_meV_per_atom": null, "magnetic_order": "ferromagnetic"}, "notes_on_the_results": {"notes": ["Among the atoms of Ca, Vzz lies along 3 different directions.", "The remaining notes are on the crystal's structure and ground state.", "We don't give the energy above the hull, which is in doubt."]}, "run_times": {"this_property": ["r²SCAN single point with electric field gradients (5 atoms, 2,048 k-points, spin-polarised): 3.3 min on 4 vCPUs (Intel Xeon).", "r²SCAN single point with electric field gradients on a coarser k-mesh as a check (5 atoms, 11×11×11 k-mesh, spin-polarised): 33 s on 4 vCPUs (Intel Xeon).", "Together these used 15 vCPU-minutes."]}}